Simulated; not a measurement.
{"formula": "HoAl3(BO3)4", "space_group": "R32", "property": "elastic stiffness", "method": {"name": "r²SCAN, from the stresses under strains of about 1% with the atoms relaxed, at 0 K", "program": "our DFT code", "known_error": "In our tests of r²SCAN on semiconductors and insulators without moments, the bulk modulus was typically 6% from the measured one (167 crystals), and the shear modulus 4%, mostly too high (57)."}, "notes": ["The constants are the independent ones, in Voigt's notation, with x along a and y in the plane of a and b.", "The first three moduli are a polycrystal's, as Hill's means of Reuss's and Voigt's bounds, and they give the sound speeds and the Debye temperature. The hydrostatic bulk modulus is a single crystal's, in the limit of zero pressure. The minimum conductivity is Cahill's estimate of what vibrations alone would carry in the same solid fully disordered, at high temperature, and isn't the crystal's.", "An elastically stable crystal can still have unstable vibrations.", "With 4f held in the core, any softening from those electrons' order or their response to a strain is left out. In our tests on 19 such crystals of trivalent lanthanides, eight of them elements, the bulk modulus was typically 4% from the measured one.", "The remaining notes are on the crystal's structure and ground state.", "Ho is calculated as trivalent, with its 4f electrons held in the core, so their moment and levels are left out. Its PAW file is pslibrary's, regenerated with an added f projector that was set by agreement with VASP.", "The gap in r²SCAN is usually too narrow, but the 4f levels that are left out, above all Pr's and Tb's, can really lie inside a wide gap, and make the real one narrower still."], "values": {"bulk_modulus_GPa": 207, "shear_modulus_GPa": 92.6, "young_modulus_GPa": 242, "poisson_ratio": 0.31, "elastically_stable": true, "elastic_constants_GPa": {"C11": 423, "C12": 214, "C13": 99.1, "C33": 280, "C44": 75.7, "C14": 25.7}, "density_g_per_cm3": 4.46, "hydrostatic_bulk_modulus_GPa": 198, "bulk_modulus_bounds_GPa": [198, 217], "shear_modulus_bounds_GPa": [86.3, 98.8], "universal_anisotropy_index": 0.82, "bulk_over_shear_modulus": 2.24, "young_moduli_along_x_y_z_GPa": [287, 287, 249], "linear_compressibilities_along_x_y_z_per_TPa": [1.14, 1.14, 2.77], "longitudinal_sound_speed_km_per_s": 8.61, "transverse_sound_speed_km_per_s": 4.55, "mean_sound_speed_km_per_s": 5.09, "debye_temperature_K": 730, "minimum_lattice_thermal_conductivity_W_per_m_K": 2.3}, "structure": {"cell": {"a": 9.276, "c": 7.208}, "sites": [["Ho", "3a", 0, 0, 0], ["Al", "9d", 0.5556, 0, 0], ["B", "3b", 0, 0, 0.5], ["B", "9e", 0.4433, 0, 0.5], ["O", "9e", 0.5916, 0, 0.5], ["O", "9e", 0.8512, 0, 0.5], ["O", "18f", 0.033, 0.2164, 0.1872]], "relaxed_in": "r²SCAN", "starting_structure": "a measured one from the Crystallography Open Database"}, "ground_state": {"method": "r²SCAN", "program": "our DFT code", "energy_above_hull_meV_per_atom": 0, "magnetic_order_without_4f_moments": "none"}, "run_times": {"this_property": ["Our DFT code, r²SCAN relaxation in a fixed cell for the elastic constants, 5 runs (20 atoms, 100 k-points): from 13 s (3 steps) to 22 s (6 steps) on 16 vCPUs (AMD EPYC), summing to 91 s."]}}